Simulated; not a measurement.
{"formula": "NiPtSbO6", "space_group": "P4_2nm", "property": "magnetocrystalline anisotropy and orbital moments", "method": {"name": "r²SCAN with spin–orbit coupling, by second variation with a local stand-in for r²SCAN's exchange–correlation kernel in the spins' response", "program": "dft", "known_error": "On 20 ferromagnetic metals in our tests, given their measured structures and orders, it had the measured easy direction for 15 and the anisotropy constant within a factor of two for 10, but another order can reverse its sign."}, "notes": ["The finest k-mesh has 1,728 points, with 114 empty bands and a smearing of 0.1 eV.", "An element's sites are numbered as they come in the structure.", "The remaining notes are on the crystal's structure and ground state.", "r²SCAN+U can choose the wrong magnetic order, or give one to a crystal that really has none."], "caution": "The crystal's structure or ground state is in some doubt; see the notes after the results.", "structure": {"cell": {"a": 4.59, "c": 9.316}, "sites": [["Ni", "2a", 0, 0, 0], ["Pt", "2a", 0, 0, 0.3346], ["Sb", "2a", 0, 0, 0.6686], ["O", "4c", 0.1913, 0.1913, 0.5005], ["O", "4c", 0.1936, 0.1936, 0.1694], ["O", "4c", 0.198, 0.198, 0.8333]], "relaxed_in": "r²SCAN+U (U = 2.4 eV on Ni)", "starting_structure": "a calculated one from the Alexandria database"}, "values": {"anisotropy_constant_MJ_per_m3": null}, "ground_state": {"method": "r²SCAN+U", "program": "dft", "energy_above_hull_meV_per_atom": 30, "magnetic_order": "ferromagnetic"}, "notes_on_the_results": {"notes": ["None of the figures below is given as a value, since it is an oxide or a halide that comes out as a metal, which is often false and then spoils the anisotropy.", "Spin–orbit coupling is added to the collinear state by second variation. In r²SCAN the spin moments within atomic spheres are Ni 1.79, Pt 0.24, O1 0.12, O2 0.13, O3 0.15 μB. This calculation leaves out the U, so its moments and gap differ from the ground state's. The net spin moment gives μ₀M = 0.35 T.", "The easy axis comes out as c. Spins at right angles to it, along a, cost 0.41 meV per magnetic atom more, so K = 0.66 MJ/m³, to within about 0.25 from the k-points and their smearing.", "Orbital moments within atomic spheres, in second variation, with the spins along c and then along a, and positive where parallel to the atom's spin: Ni 0.102 and 0.100; Pt 0.076 and 0.058; O1 0.005 and 0.004; O2 0.003 and 0.002; O3 0.009 and 0.007 μB.", "The remaining notes are on the crystal's structure and ground state.", "The crystal comes out as a metal with its U, which suits insulators: a U favours moments, and an order of charges or orbitals that would open a gap can be missed."]}, "run_times": {"this_property": ["r²SCAN single point with force-theorem magnetic anisotropy, 2 runs (18 atoms, 216 k-points, spin-polarised): 74 s and 3.6 min (1,728-point k-mesh for the non-self-consistent bands) on 16 vCPUs (AMD EPYC).", "pymatgen, Ewald sums of magnetic dipoles: 1 s on 4 vCPUs (AMD EPYC).", "Together these used 77 vCPU-minutes."]}}